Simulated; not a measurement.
{"formula": "TiNb4Mo5", "space_group": "P4/mmm", "property": "relaxed structure and formation energy", "method": {"name": "r²SCAN", "program": "dft", "known_error": "On alloys and other crystals with few anions or none in our tests, it missed measured formation enthalpies by 0.05 eV per atom and volumes by 1.5% on average. Its competing phases and elements may have used any of our builds. Put on one zero, their energies agreed within 0.13 meV per atom in nine of ten, but about one magnetic run in fifty ended in another state."}, "notes": ["A learned potential took the relaxation's first steps, and DFT finished it. No distortion of lower symmetry was looked for, except any that an order of spins or orbitals brings, so the crystal may be unstable against one.", "The hull is built from a list of measured and predicted phases of these elements, in the same method. Most of those were relaxed by a learned potential and then loosely by DFT, which in a few left the potential's cell as it was.", "In our tests the cohesive energies of 22 transition metals missed by 0.4 eV per atom on average, and a compound carries its elements' errors in proportion.", "The states at the Fermi level are averaged over about 0.1 eV.", "A label such as Nb1 counts that element's sites, in the structure's order.", "The formation energy is relative to ω-Ti (lower in r²SCAN than its usual form), bcc Nb and bcc Mo.", "Our list of phases has no other structure of this formula, so none was compared."], "structure": {"cell": {"a": 3.209, "c": 15.995}, "sites": [["Ti", "1a", 0, 0, 0], ["Nb", "2g", 0, 0, 0.1977], ["Nb", "2g", 0, 0, 0.3994], ["Mo", "1d", 0.5, 0.5, 0.5], ["Mo", "2h", 0.5, 0.5, 0.0986], ["Mo", "2h", 0.5, 0.5, 0.2988]], "relaxed_in": "r²SCAN", "before_relaxation": {"source": "a calculated one from the Alexandria database", "space_group": "P4/mmm", "cell": {"a": 3.224, "c": 16.051}, "sites": [["Ti", "1a", 0, 0, 0], ["Nb", "2g", 0, 0, 0.1976], ["Nb", "2g", 0, 0, 0.3994], ["Mo", "1d", 0.5, 0.5, 0.5], ["Mo", "2h", 0.5, 0.5, 0.098], ["Mo", "2h", 0.5, 0.5, 0.2985]]}}, "values": {"formation_energy_eV_per_atom": -0.104, "energy_above_hull_meV_per_atom": 26, "cohesive_energy_eV_per_atom": 5.96, "band_gap_eV": 0.0, "states_at_fermi_level_per_eV_per_atom": 0.79, "unenhanced_sommerfeld_coefficient_mJ_per_K2_per_mol_of_atoms": 1.87, "density_g_per_cm3": 9.07, "volume_Å3_per_atom": 16.47, "magnetic_order": "none", "dimensions_of_bonding": 3, "is_polar": false, "nearest_neighbours_Å": {"Ti–Mo": 2.76, "Nb–Mo": 2.77}, "neighbours": {"Ti": "8 Mo at 2.76 Å, 2 Nb at 3.16 Å and 4 Ti at 3.21 Å", "Nb1": "8 Mo (4 at 2.77 and 4 at 2.79 Å), 1 Ti at 3.16 Å and 5 Nb (4 at 3.21 and 1 at 3.23 Å)", "Nb2": "8 Mo at 2.78 Å and 6 Nb (4 at 3.21, 1 at 3.22 and 1 at 3.23 Å)", "Mo1": "8 Nb at 2.78 Å and 6 Mo (4 at 3.21 and 2 at 3.22 Å)", "Mo2": "4 Ti at 2.76 Å, 4 Nb at 2.77 Å and 6 Mo (1 at 3.15, 1 at 3.20 and 4 at 3.21 Å)", "Mo3": "8 Nb (4 at 2.78 and 4 at 2.79 Å) and 6 Mo (1 at 3.20, 4 at 3.21 and 1 at 3.22 Å)"}, "lowest_mixture_of_other_formulas": [{"formula": "Nb5Mo4", "space_group": "P-3m1", "share_of_atoms": 0.707, "formation_energy_eV_per_atom": -0.125, "structure_is_by_analogy": true}, {"formula": "TiMo2", "space_group": "I4/mmm", "share_of_atoms": 0.257, "formation_energy_eV_per_atom": -0.147, "structure_is_from": "OQMD"}, {"formula": "Ti2NbMo2", "space_group": "R-3m", "share_of_atoms": 0.036, "formation_energy_eV_per_atom": -0.107, "structure_is_from": "OQMD"}], "energy_above_that_mixture_meV_per_atom": 26}, "notes_on_the_results": {"notes": ["The relaxed crystal is itself among the listed phases, one from Alexandria.", "No lower state came from starting with parallel or opposed spins."]}, "run_times": {"relaxation_and_ground_state": ["The learned potential PET-MAD, first guess at the structure, which DFT may not use (10 atoms): 12 s on 4 vCPUs (Intel Xeon).", "r²SCAN single point, 16 runs (10 atoms): from 10 s (256 k-points, light settings) to 26 s (256 k-points, spin-polarised, light settings) on 4 vCPUs (AMD EPYC), summing to 5.0 min.", "r²SCAN single point, 4 runs (20 atoms, 128 k-points, spin-polarised, light settings): 11 to 17 s each on 16 vCPUs (AMD EPYC), summing to 54 s.", "r²SCAN relaxation, 2 runs (10 atoms): 9 s (256 k-points, 6 steps) and 10 s (512 k-points, 4 steps) on 16 vCPUs (AMD EPYC).", "r²SCAN single point with band energies (10 atoms, 288 k-points, bands at 145 k-points): 8 s on 16 vCPUs (AMD EPYC).", "Together these used 42 vCPU-minutes."]}}